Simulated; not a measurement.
{"formula": "Ti4IrC2", "space_group": "Cmcm", "property": "orbital make-up of the electronic states", "method": {"name": "r²SCAN, with Löwdin's projections of the states", "program": "our DFT code", "known_error": "In our tests on 61 crystals, our DFT code and VASP agreed within 0.05 eV on a centre and 1 point on a share nine times in ten, but another choice of orbitals often changes a share by 10 to 60% of itself, and typically moves a centre by 0.1 eV, or by 0.3 for an early metal's d and 0.7 for a metal's p."}, "notes": ["Our DFT code projects the states on free atoms' orbitals, made orthogonal by Löwdin's method, and our own script averages over energy, so counts and shares are approximate.", "A shell's centre is the mean energy of the middle 80% of its filled states, over all its element's atoms, and its marks are the means around their 10% and 90% points. Its count includes its share of the bonds, so a formally empty shell has one too.", "Energies are from the Fermi level, and states are counted down to −12 eV, or −17 for Ti 3d and C 2p. A shell may have gaps between its marks, so its centre is a mean and needn't be a level. Weight in a distant band can pull a mark far out, and the centre too.", "Densities of states are of both spins, and are converged to about 5%, except beside narrow peaks and in dips. Those at the Fermi level are averaged over about 0.1 eV, so beside a steep edge they take in its tail.", "The rest of the states lies in shells that aren't named, such as most elements' outer s, or in no orbital, as between the atoms. Most metals' empty p shells aren't projected on, so their neighbours' counts and shares take in part of that weight.", "These states are calculated without spin–orbit coupling, which would split Ir 5d."], "values": {"filled_shells": {"Ti 3d": {"electrons_per_atom": 2.8, "centre_eV": -2.31, "lower_mark_eV": -5.9, "upper_mark_eV": -0.3}, "Ir 5d": {"electrons_per_atom": 7.9, "centre_eV": -3.3, "lower_mark_eV": -4.5, "upper_mark_eV": -2.0}, "C 2p": {"electrons_per_atom": 3.4, "centre_eV": -3.1, "lower_mark_eV": -4.8, "upper_mark_eV": -1.7}}, "states_at_the_fermi_level_per_eV_per_atom": 0.35, "mean_states_per_eV_per_atom_in_ranges_from_the_fermi_level": {"−1.5 to 0 eV": 0.54, "−0.3 to 0 eV": 0.58, "0 to 0.3 eV": 0.31, "0 to 1.5 eV": 0.5}, "shares_at_the_fermi_level_percent": {"Ti 3d": 76, "Ir 5d": 6, "C 2p": 5, "the rest": 13}, "states_at_the_fermi_level_per_eV_per_atom_of_its_element": {"Ti 3d": 0.47, "Ir 5d": 0.14, "C 2p": 0.059}}, "structure": {"cell": {"a": 3.072, "b": 10.494, "c": 11.222}, "sites": [["Ti", "4a", 0, 0, 0], ["Ti", "4c", 0, 0.4233, 0.25], ["Ti", "8f", 0, 0.2665, 0.6048], ["Ir", "4c", 0, 0.1096, 0.25], ["C", "8f", 0, 0.3658, 0.0594]], "relaxed_in": "r²SCAN", "starting_structure": "a calculated one from the Alexandria database"}, "ground_state": {"method": "r²SCAN", "program": "our DFT code", "energy_above_hull_meV_per_atom": 68, "magnetic_order": "none"}, "notes_on_the_results": {"notes": ["Within 1.5 eV of the Fermi level the density of states, per eV and atom and averaged over about 0.1 eV, is highest (1.00) at −0.55 eV. It stays above half of that from −0.88 to −0.08 eV. Within 1.5 eV of the Fermi level it is lowest (0.19) at −1.45 eV."]}, "run_times": {"this_property": ["Our DFT code, r²SCAN single point with density of states (14 atoms, 576 k-points, 2,904-point k-mesh for the density of states): 51 s on 16 vCPUs (AMD EPYC)."]}}